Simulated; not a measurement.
{"formula": "SrO2", "space_group": "Immm", "property": "Bader charges", "method": {"name": "r²SCAN, with Bader's analysis of the density", "program": "our DFT code", "known_error": "In our tests on over 100 crystals, our DFT code's and VASP's mean charges of an element differed by 0.01 e in the median, and by about 0.3 e at most, in perchlorates, where our DFT code's match a calculation with all the electrons."}, "notes": ["A Bader charge is not an oxidation state: in a salt it's usually smaller, and in an alloy it also counts how the atoms share the space.", "Our own script averages the atoms' charges, and gives any maximum of the density on a bond between two like atoms of a non-metal or metalloid to those atoms.", "The remaining notes are on the crystal's structure and ground state.", "The gap in r²SCAN is typically 20 to 30% too narrow, by our tests."], "caution": "The crystal's structure or ground state is in some doubt; see the notes after the results.", "values": {"mean_charges_e": {"Sr": 1.63, "O": -0.81}, "mean_basin_volumes_Å3": {"Sr": 16.8, "O": 14.4}}, "structure": {"cell": {"a": 4.235, "b": 4.402, "c": 4.895}, "sites": [["Sr", "2a", 0, 0, 0], ["O", "4h", 0, 0.17, 0.5]], "relaxed_in": "r²SCAN", "starting_structure": "a calculated one from the Alexandria database"}, "ground_state": {"method": "r²SCAN", "program": "our DFT code", "energy_above_hull_meV_per_atom": 23, "magnetic_order": "none"}, "notes_on_the_results": {"notes": ["The remaining notes are on the crystal's structure and ground state.", "The crystal lies 23 meV per atom above another structure of this formula, one from OQMD in space group C2/c.", "Another structure of this formula, a measured one (COD 1010114) in space group I4/mmm, lies 13 meV per atom below the crystal."]}, "run_times": {"this_property": ["Our DFT code, r²SCAN single point with Bader charges (3 atoms, 864 k-points): 5 s on 4 vCPUs (AMD EPYC)."]}}